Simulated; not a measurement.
{"formula": "Zr2NiRh", "space_group": "P2_1/m", "property": "Bader charges", "method": {"name": "r²SCAN, with Bader's analysis of the density", "program": "our DFT code", "known_error": "In our tests on over 100 crystals, our DFT code's and VASP's mean charges of an element differed by 0.01 e in the median, and by about 0.3 e at most, in perchlorates, where our DFT code's match a calculation with all the electrons."}, "notes": ["A Bader charge is not an oxidation state: in a salt it's usually smaller, and in an alloy it also counts how the atoms share the space.", "Our own script averages the atoms' charges, and gives any maximum of the density on a bond between two like atoms of a non-metal or metalloid to those atoms.", "Electrons between the atoms, as in an electride, count as an atom's unless the density has a maximum there."], "structure": {"cell": {"a": 5.291, "b": 4.184, "c": 6.601, "beta": 108.05}, "sites": [["Zr", "2e", 0.2127, 0.25, 0.4313], ["Zr", "2e", 0.225, 0.25, 0.9309], ["Ni", "2e", 0.6758, 0.25, 0.2992], ["Rh", "2e", 0.6783, 0.25, 0.789]], "relaxed_in": "r²SCAN", "starting_structure": "a calculated one from the Alexandria database"}, "values": {"mean_charges_e": {"Zr": 1.52, "Ni": -1.25, "Rh": -1.79}, "mean_basin_volumes_Å3": {"Zr": 14.3, "Ni": 18.0, "Rh": 22.9}}, "ground_state": {"method": "r²SCAN", "program": "our DFT code", "energy_above_hull_meV_per_atom": 12, "magnetic_order": "none"}, "run_times": {"this_property": ["Our DFT code, r²SCAN single point with Bader charges (8 atoms, 616 k-points): 16 s on 16 vCPUs (AMD EPYC)."]}}